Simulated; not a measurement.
{"material": "amorphous Al₀.₆Si₀.₄O₁.₀₃N₀.₄₄ on InP", "family": "amorphous insulators on silicon, germanium and other cubic channels", "design": {"channel": "InP", "host": "Al", "guest": "Si", "share": 0.4, "nitrogen": 0.3}, "what": "one periodic stack of amorphous Al₀.₆Si₀.₄O₁.₀₃N₀.₄₄ and InP(001), with two interfaces", "formula": "Al42In48N34O80P40Si28", "method": "A stack is periodic, with two abrupt interfaces on InP(001), and has no native oxide, interlayer, hydrogen or fixed charge. Both of the channel's faces end in In. The insulator has just enough extra anions to take the electrons of the faces' cut bonds. The insulator was melted and quenched between the faces by the learned potential PET-MAD, with every mass set to 25 u, under restraints that keep the channel whole, its back bonds free of anions, the anions apart and the film unpolarised. Then r²SCAN relaxed it for up to about eight steps at one k-point, with the channel's inner planes held, and lined up the two sides by the potentials at their atoms. The insulator's edges are medians over 6 cells of the glass alone, which PET-MAD quenched and r²SCAN relaxed. They are from PBE0 with 1/ε∞ of exact exchange, in one snapshot of PET-MAD's zero-point and 300 K vibrations. The channel's edges are HSE06's at r²SCAN's lattice, with the valence edge raised as spin–orbit coupling raises r²SCAN's. The code is our DFT code, but for the channel's lattice and spin–orbit shift and the glass's ε∞, which are VASP's.", "check_against_measurements": {"summary": "This method failed its check, against internal photoemission from one group on 12 channels and photoemission from seven groups on silicon. Between channels, a change in the insulator's conduction edge over the channel's valence edge was 0.68 eV off (root mean square), where 0.5 was allowed and predicting no change gives 0.70. A change of insulator was 0.69 eV off for electrons, against 0.64, and 0.87 for holes, against 0.92. Without silica, both were about twice as far off as predicting no change. Against internal photoemission, the conduction edges of insulators other than silica lay 0.5 eV too low on silicon, on average, and 0.5 eV too high on germanium. Barriers for holes were 0.7 eV too high on average, and Al₂O₃'s and HfO₂'s on silicon 0.9 to 2.3 eV too high. Nine of the alloy channels weren't compared, SiGe among them. The channel's gap, which the barrier for electrons subtracts, is unchecked, as are the density, the permittivity and the bonds.", "properties": {}}, "caveats": ["The potential feels no long-range field, and it sets where the ions near the interface end up, and so the interface's dipole. Melting eight pairs again in r²SCAN moved their mean barriers by up to 0.7 eV, and the standard errors leave that out.", "A stack has a gap if r²SCAN gives it over 0.3 eV at its one k-point. The others are averaged in, and the mean is unsound if they are the majority.", "By our own rule, a cell is partly crystallised if its cations' strongest Bragg peak is over half a perfect crystal's. Glassy ones have 0.15 to 0.4 of it, and some lie between.", "The hybrid's gaps of these glasses can miss those of real films by about 2 eV either way. Silica's is 9.9 eV against a measured 8.9 (Afanas'ev and Stesmans, 2000)."], "against_photoemission": "This very pair wasn't compared. In the check's Al₂O₃ on InP, the insulator's conduction edge over the channel's valence edge is within 0.1 eV of one group's measured value, and the barrier for holes is 1.08 eV above what follows from that group's gap of the insulator. Nitrogen moves the valence edge, and this design may miss by another amount.", "this_stack": {"electron_barrier_ev": 3.096, "hole_barrier_ev": 1.871, "r2scan_gap_at_one_k_point_ev": 0.096}, "mean_of_all_stacks": {"electron_barrier_ev": 3.11, "hole_barrier_ev": 1.859, "percent_with_a_gap": 80.0}, "partly_crystallised": false, "strongest_bragg_peak_of_the_cations": 0.209, "mean_atom_of_the_channel_faces": {"bonds_to_insulator_anions": 2.125, "bonds_to_insulator_cations": 0.438, "bonds_along_the_face": 0.0, "share_with_under_four_bonds": 0.125}, "largest_force_left_ev_angstrom": 0.612, "quench_ps": 13.8, "structure_from_learned_potential": {"lattice_angstrom": [[11.81, 0.0, 0.0], [0.0, 11.81, 0.0], [0.0, 0.0, 33.276]], "sites_fractional": [["In", 0.037, 0.054, 0.4348], ["In", 0.2483, 0.2521, 0.4436], ["In", 0.0732, 0.577, 0.4399], ["In", 0.2505, 0.7554, 0.4384], ["In", 0.5388, 0.0329, 0.4511], ["In", 0.7618, 0.254, 0.4522], ["In", 0.5223, 0.504, 0.4387], ["In", 0.7343, 0.7388, 0.4378], ["P", 0.1287, 0.3909, 0.4], ["P", 0.3854, 0.1251, 0.4034], ["P", 0.1311, 0.8891, 0.3961], ["P", 0.3858, 0.6287, 0.3981], ["P", 0.6456, 0.3748, 0.3997], ["P", 0.876, 0.1448, 0.3968], ["P", 0.6286, 0.8885, 0.4], ["P", 0.8853, 0.6283, 0.4013], ["In", 0.0072, 0.2637, 0.3553], ["In", 0.2635, 0.0088, 0.3551], ["In", 0.0032, 0.7594, 0.3549], ["In", 0.2572, 0.5034, 0.3548], ["In", 0.505, 0.2534, 0.358], ["In", 0.7592, 0.0085, 0.3556], ["In", 0.5058, 0.7587, 0.3551], ["In", 0.7586, 0.5049, 0.3551], ["P", 0.125, 0.125, 0.3105], ["P", 0.375, 0.375, 0.3105], ["P", 0.125, 0.625, 0.3105], ["P", 0.375, 0.875, 0.3105], ["P", 0.625, 0.125, 0.3105], ["P", 0.875, 0.375, 0.3105], ["P", 0.625, 0.625, 0.3105], ["P", 0.875, 0.875, 0.3105], ["In", 0.0, 0.0, 0.2662], ["In", 0.25, 0.25, 0.2662], ["In", 0.0, 0.5, 0.2662], ["In", 0.25, 0.75, 0.2662], ["In", 0.5, 0.0, 0.2662], ["In", 0.75, 0.25, 0.2662], ["In", 0.5, 0.5, 0.2662], ["In", 0.75, 0.75, 0.2662], ["P", 0.125, 0.375, 0.2218], ["P", 0.375, 0.125, 0.2218], ["P", 0.125, 0.875, 0.2218], ["P", 0.375, 0.625, 0.2218], ["P", 0.625, 0.375, 0.2218], ["P", 0.875, 0.125, 0.2218], ["P", 0.625, 0.875, 0.2218], ["P", 0.875, 0.625, 0.2218], ["In", 0.0, 0.25, 0.1775], ["In", 0.25, 0.0, 0.1775], ["In", 0.0, 0.75, 0.1775], ["In", 0.25, 0.5, 0.1775], ["In", 0.5, 0.25, 0.1775], ["In", 0.75, 0.0, 0.1775], ["In", 0.5, 0.75, 0.1775], ["In", 0.75, 0.5, 0.1775], ["P", 0.125, 0.125, 0.1331], ["P", 0.375, 0.375, 0.1331], ["P", 0.125, 0.625, 0.1331], ["P", 0.375, 0.875, 0.1331], ["P", 0.625, 0.125, 0.1331], ["P", 0.875, 0.375, 0.1331], ["P", 0.625, 0.625, 0.1331], ["P", 0.875, 0.875, 0.1331], ["In", 0.005, 0.9923, 0.0878], ["In", 0.2574, 0.2447, 0.0865], ["In", 0.9915, 0.5057, 0.0895], ["In", 0.2475, 0.753, 0.0892], ["In", 0.4917, 0.0118, 0.0885], ["In", 0.7504, 0.2485, 0.0878], ["In", 0.5011, 0.4961, 0.0897], ["In", 0.7518, 0.7518, 0.0883], ["P", 0.1244, 0.3828, 0.0499], ["P", 0.3798, 0.129, 0.037], ["P", 0.1278, 0.8703, 0.0418], ["P", 0.3695, 0.6172, 0.0472], ["P", 0.6161, 0.3692, 0.0448], ["P", 0.8792, 0.1199, 0.046], ["P", 0.6384, 0.8984, 0.0485], ["P", 0.8712, 0.6273, 0.0387], ["In", 0.0029, 0.2603, 0.0067], ["In", 0.2428, 0.9986, 0.989], ["In", 0.0458, 0.7002, 0.9976], ["In", 0.2152, 0.5216, 0.9992], ["In", 0.5055, 0.2706, 0.9851], ["In", 0.7439, 0.0372, 0.9927], ["In", 0.5054, 0.7588, 0.0224], ["In", 0.7561, 0.477, 0.0018], ["O", 0.8844, 0.0441, 0.6008], ["O", 0.6596, 0.8109, 0.8868], ["O", 0.7757, 0.5136, 0.7581], ["Al", 0.3523, 0.0897, 0.8223], ["N", 0.3052, 0.3763, 0.6086], ["O", 0.4882, 0.7625, 0.9621], ["Si", 0.8714, 0.5929, 0.6664], ["O", 0.4259, 0.8096, 0.7157], ["Si", 0.9441, 0.0098, 0.6433], ["Al", 0.1733, 0.4005, 0.85], ["Si", 0.6041, 0.4304, 0.547], ["N", 0.1786, 0.3637, 0.7952], ["Si", 0.1631, 0.8161, 0.7909], ["N", 0.458, 0.7191, 0.5201], ["O", 0.7584, 0.6056, 0.6329], ["O", 0.2379, 0.2101, 0.6617], ["Al", 0.7234, 0.3826, 0.7423], ["O", 0.6985, 0.9014, 0.9542], ["Si", 0.5604, 0.7825, 0.6993], ["O", 0.0542, 0.0936, 0.6502], ["O", 0.8429, 0.1768, 0.8258], ["Al", 0.2282, 0.2506, 0.9374], ["Al", 0.5671, 0.2086, 0.7903], ["O", 0.7191, 0.3775, 0.53], ["N", 0.0099, 0.6179, 0.6494], ["O", 0.6328, 0.6222, 0.469], ["Si", 0.4245, 0.8572, 0.5083], ["Si", 0.5712, 0.8741, 0.6183], ["O", 0.4965, 0.1791, 0.8983], ["O", 0.6457, 0.0936, 0.8041], ["Si", 0.1345, 0.5682, 0.6736], ["Al", 0.8705, 0.4044, 0.5326], ["Al", 0.3865, 0.8604, 0.773], ["O", 0.4089, 0.0655, 0.6942], ["O", 0.5099, 0.4558, 0.5084], ["O", 0.8481, 0.3305, 0.9892], ["Al", 0.3121, 0.8668, 0.8661], ["O", 0.8396, 0.6855, 0.6985], ["Al", 0.3531, 0.7269, 0.9389], ["N", 0.6783, 0.6005, 0.8222], ["Al", 0.4406, 0.2996, 0.8706], ["O", 0.6127, 0.6848, 0.7311], ["Al", 0.3379, 0.4423, 0.9309], ["O", 0.8542, 0.5565, 0.5294], ["Si", 0.6584, 0.8981, 0.5331], ["Al", 0.7715, 0.2864, 0.9451], ["O", 0.7403, 0.0033, 0.5409], ["O", 0.5287, 0.3474, 0.5736], ["Al", 0.2038, 0.3709, 0.736], ["O", 0.4824, 0.7662, 0.7924], ["Si", 0.6105, 0.1059, 0.9138], ["O", 0.5957, 0.4146, 0.7102], ["O", 0.2337, 0.8441, 0.7492], ["O", 0.6559, 0.1141, 0.6838], ["O", 0.613, 0.8333, 0.5736], ["Si", 0.3483, 0.5152, 0.6162], ["N", 0.0028, 0.88, 0.641], ["O", 0.9031, 0.8685, 0.9014], ["O", 0.0082, 0.0882, 0.8777], ["N", 0.2215, 0.2056, 0.7426], ["O", 0.679, 0.9493, 0.6332], ["N", 0.1705, 0.9027, 0.8801], ["Al", 0.4754, 0.3912, 0.7412], ["O", 0.6405, 0.3421, 0.7885], ["Al", 0.3543, 0.1289, 0.7395], ["Al", 0.9093, 0.8419, 0.8115], ["N", 0.5573, 0.4008, 0.8682], ["N", 0.1979, 0.1189, 0.8237], ["N", 0.6377, 0.571, 0.5659], ["O", 0.1349, 0.2161, 0.5886], ["O", 0.8273, 0.9567, 0.823], ["Si", 0.1649, 0.1465, 0.6279], ["O", 0.8652, 0.05, 0.9456], ["O", 0.928, 0.129, 0.529], ["Si", 0.755, 0.0714, 0.8322], ["O", 0.2661, 0.3648, 0.9702], ["Al", 0.0078, 0.2366, 0.5055], ["Si", 0.2045, 0.8416, 0.543], ["Si", 0.9902, 0.8749, 0.4998], ["N", 0.8475, 0.0389, 0.6809], ["O", 0.6829, 0.3838, 0.6325], ["O", 0.7021, 0.4218, 0.9414], ["O", 0.3835, 0.3745, 0.4539], ["O", 0.1861, 0.6617, 0.7044], ["Al", 0.8674, 0.7052, 0.5289], ["Al", 0.9952, 0.7446, 0.6158], ["Si", 0.8082, 0.6023, 0.7932], ["N", 0.6559, 0.1757, 0.9571], ["O", 0.9327, 0.9406, 0.4639], ["O", 0.1229, 0.9001, 0.5094], ["Al", 0.6014, 0.4571, 0.8203], ["N", 0.1283, 0.5512, 0.859], ["O", 0.11, 0.6903, 0.7923], ["O", 0.8282, 0.6498, 0.8973], ["Si", 0.7133, 0.9826, 0.6786], ["N", 0.4817, 0.2258, 0.744], ["N", 0.5592, 0.7557, 0.6483], ["Al", 0.1511, 0.9036, 0.6294], ["Al", 0.6885, 0.6681, 0.8768], ["O", 0.054, 0.3177, 0.869], ["O", 0.8923, 0.3232, 0.4865], ["N", 0.2907, 0.3438, 0.8881], ["O", 0.382, 0.0023, 0.8626], ["N", 0.4809, 0.4101, 0.9459], ["Al", 0.5701, 0.8468, 0.9265], ["O", 0.8647, 0.4554, 0.6723], ["O", 0.3829, 0.016, 0.776], ["O", 0.5223, 0.9948, 0.9272], ["Si", 0.8048, 0.1804, 0.6877], ["Al", 0.1293, 0.8569, 0.9285], ["Al", 0.3525, 0.9813, 0.656], ["Si", 0.1843, 0.2223, 0.7901], ["Si", 0.362, 0.0133, 0.5817], ["O", 0.3988, 0.1383, 0.5695], ["O", 0.2554, 0.8695, 0.6664], ["Si", 0.3718, 0.4167, 0.5001], ["O", 0.7271, 0.7746, 0.5153], ["N", 0.0466, 0.7141, 0.9299], ["O", 0.3502, 0.5867, 0.5743], ["O", 0.2371, 0.5666, 0.6398], ["Al", 0.3962, 0.2851, 0.5723], ["O", 0.9274, 0.9026, 0.5425], ["O", 0.1266, 0.4493, 0.6994], ["O", 0.2829, 0.8333, 0.8156], ["O", 0.0509, 0.4602, 0.9333], ["Al", 0.603, 0.662, 0.5201], ["N", 0.3297, 0.9142, 0.5451], ["Al", 0.5598, 0.6481, 0.7815], ["Si", 0.0065, 0.3384, 0.9171], ["N", 0.6686, 0.8792, 0.7102], ["N", 0.8768, 0.2864, 0.9069], ["Al", 0.0043, 0.084, 0.9322], ["O", 0.231, 0.7185, 0.5234], ["N", 0.5473, 0.9308, 0.5041], ["Al", 0.1275, 0.5807, 0.9133], ["N", 0.2441, 0.0261, 0.615], ["N", 0.4532, 0.9538, 0.6165], ["Si", 0.8723, 0.0282, 0.5535], ["Al", 0.5947, 0.617, 0.6224], ["Al", 0.3276, 0.3239, 0.6615], ["Si", 0.3432, 0.6404, 0.5304], ["N", 0.0705, 0.2292, 0.9465], ["N", 0.2742, 0.5868, 0.9376], ["O", 0.8895, 0.7012, 0.5811], ["O", 0.848, 0.2438, 0.6458], ["O", 0.6325, 0.1619, 0.4705], ["Al", 0.7839, 0.9466, 0.9124], ["O", 0.3156, 0.5433, 0.4971], ["O", 0.2536, 0.827, 0.9591], ["O", 0.4976, 0.5048, 0.7801], ["Al", 0.7987, 0.5675, 0.5824], ["N", 0.83, 0.7424, 0.7803], ["O", 0.4052, 0.7905, 0.8952], ["O", 0.3595, 0.8676, 0.4654], ["Al", 0.9325, 0.2161, 0.8627], ["O", 0.3426, 0.3954, 0.7122], ["O", 0.598, 0.5933, 0.909], ["N", 0.2989, 0.1164, 0.9449], ["O", 0.8617, 0.4267, 0.5917], ["N", 0.3014, 0.3308, 0.53], ["Al", 0.7586, 0.7604, 0.7321], ["O", 0.9786, 0.737, 0.8496], ["O", 0.4394, 0.2146, 0.8243], ["O", 0.0832, 0.9769, 0.9564], ["Al", 0.2745, 0.7732, 0.7048], ["Al", 0.5224, 0.1721, 0.6938], ["O", 0.0406, 0.3585, 0.5377], ["O", 0.9684, 0.7396, 0.4941], ["Al", 0.3984, 0.0649, 0.9103], ["Si", 0.9308, 0.7369, 0.8981], ["N", 0.4781, 0.5218, 0.639], ["O", 0.0595, 0.9043, 0.8041], ["N", 0.1107, 0.1766, 0.471], ["Al", 0.1757, 0.3377, 0.5638], ["N", 0.7102, 0.0599, 0.8823], ["N", 0.793, 0.2593, 0.7265], ["Si", 0.585, 0.4584, 0.9149], ["Si", 0.8169, 0.3742, 0.6359], ["O", 0.9285, 0.5545, 0.8129], ["Al", 0.5591, 0.4019, 0.6578], ["Al", 0.1081, 0.0094, 0.8487], ["O", 0.1428, 0.8105, 0.5862], ["Si", 0.0415, 0.6209, 0.8282], ["O", 0.4738, 0.2752, 0.6593]]}, "structure_after_r2scan": {"lattice_angstrom": [[11.81, 0.0, 0.0], [0.0, 11.81, 0.0], [0.0, 0.0, 33.276]], "sites_fractional": [["In", 0.0262, 0.0463, 0.4348], ["In", 0.2632, 0.2235, 0.4563], ["In", 0.0191, 0.5041, 0.434], ["In", 0.2639, 0.7717, 0.4379], ["In", 0.544, 0.0193, 0.4503], ["In", 0.7497, 0.2599, 0.4603], ["In", 0.5217, 0.5032, 0.437], ["In", 0.7378, 0.7428, 0.4431], ["P", 0.1446, 0.3657, 0.4008], ["P", 0.389, 0.1184, 0.4049], ["P", 0.1297, 0.8861, 0.3965], ["P", 0.3798, 0.6275, 0.3993], ["P", 0.6469, 0.3714, 0.4006], ["P", 0.8669, 0.1464, 0.4], ["P", 0.6353, 0.8816, 0.3992], ["P", 0.879, 0.6315, 0.4004], ["In", 0.0007, 0.2558, 0.3559], ["In", 0.264, 0.0091, 0.3555], ["In", 0.0055, 0.7573, 0.3544], ["In", 0.2531, 0.5018, 0.3552], ["In", 0.5034, 0.2519, 0.3593], ["In", 0.7603, 0.0092, 0.3556], ["In", 0.5043, 0.757, 0.3555], ["In", 0.7535, 0.5008, 0.3545], ["P", 0.125, 0.125, 0.3105], ["P", 0.375, 0.375, 0.3105], ["P", 0.125, 0.625, 0.3105], ["P", 0.375, 0.875, 0.3105], ["P", 0.625, 0.125, 0.3105], ["P", 0.875, 0.375, 0.3105], ["P", 0.625, 0.625, 0.3105], ["P", 0.875, 0.875, 0.3105], ["In", 0.0, 0.0, 0.2662], ["In", 0.25, 0.25, 0.2662], ["In", 0.0, 0.5, 0.2662], ["In", 0.25, 0.75, 0.2662], ["In", 0.5, 0.0, 0.2662], ["In", 0.75, 0.25, 0.2662], ["In", 0.5, 0.5, 0.2662], ["In", 0.75, 0.75, 0.2662], ["P", 0.125, 0.375, 0.2218], ["P", 0.375, 0.125, 0.2218], ["P", 0.125, 0.875, 0.2218], ["P", 0.375, 0.625, 0.2218], ["P", 0.625, 0.375, 0.2218], ["P", 0.875, 0.125, 0.2218], ["P", 0.625, 0.875, 0.2218], ["P", 0.875, 0.625, 0.2218], ["In", 0.0, 0.25, 0.1775], ["In", 0.25, 0.0, 0.1775], ["In", 0.0, 0.75, 0.1775], ["In", 0.25, 0.5, 0.1775], ["In", 0.5, 0.25, 0.1775], ["In", 0.75, 0.0, 0.1775], ["In", 0.5, 0.75, 0.1775], ["In", 0.75, 0.5, 0.1775], ["P", 0.125, 0.125, 0.1331], ["P", 0.375, 0.375, 0.1331], ["P", 0.125, 0.625, 0.1331], ["P", 0.375, 0.875, 0.1331], ["P", 0.625, 0.125, 0.1331], ["P", 0.875, 0.375, 0.1331], ["P", 0.625, 0.625, 0.1331], ["P", 0.875, 0.875, 0.1331], ["In", 0.0015, 0.995, 0.0884], ["In", 0.2564, 0.2447, 0.0861], ["In", 0.9904, 0.5076, 0.0888], ["In", 0.2478, 0.7504, 0.0895], ["In", 0.4889, 0.0137, 0.088], ["In", 0.75, 0.249, 0.0874], ["In", 0.5031, 0.4943, 0.0898], ["In", 0.7494, 0.7524, 0.0879], ["P", 0.1142, 0.377, 0.0479], ["P", 0.3711, 0.1231, 0.0355], ["P", 0.1222, 0.8663, 0.0421], ["P", 0.3659, 0.6117, 0.0467], ["P", 0.6118, 0.3646, 0.0435], ["P", 0.8727, 0.1146, 0.0449], ["P", 0.629, 0.8926, 0.0468], ["P", 0.8628, 0.622, 0.0358], ["In", 0.994, 0.251, 0.0034], ["In", 0.2289, 0.9782, 0.9864], ["In", 0.0035, 0.7395, 0.9937], ["In", 0.2337, 0.4881, 0.0002], ["In", 0.4951, 0.2589, 0.9854], ["In", 0.7308, 0.0275, 0.9929], ["In", 0.4978, 0.7527, 0.0181], ["In", 0.7475, 0.4666, 0.9969], ["O", 0.8915, 0.0293, 0.5998], ["O", 0.6328, 0.7869, 0.8833], ["O", 0.7665, 0.4888, 0.7567], ["Al", 0.3395, 0.0597, 0.82], ["N", 0.3052, 0.3577, 0.6015], ["O", 0.4729, 0.7509, 0.9576], ["Si", 0.8604, 0.5647, 0.6672], ["O", 0.4157, 0.7892, 0.7128], ["Si", 0.9468, 0.9914, 0.6426], ["Al", 0.1591, 0.3803, 0.8477], ["Si", 0.6075, 0.4143, 0.5428], ["N", 0.1701, 0.3415, 0.7931], ["Si", 0.1457, 0.7938, 0.787], ["N", 0.4603, 0.7059, 0.5174], ["O", 0.7512, 0.581, 0.6325], ["O", 0.2321, 0.1983, 0.6582], ["Al", 0.7128, 0.3576, 0.7416], ["O", 0.6939, 0.8852, 0.9529], ["Si", 0.5512, 0.7605, 0.6974], ["O", 0.0556, 0.0757, 0.6485], ["O", 0.8257, 0.1538, 0.8239], ["Al", 0.216, 0.2244, 0.934], ["Al", 0.5535, 0.1833, 0.7883], ["O", 0.7237, 0.3644, 0.5234], ["N", 0.9979, 0.5911, 0.65], ["O", 0.6377, 0.6138, 0.4685], ["Si", 0.437, 0.8475, 0.5066], ["Si", 0.5719, 0.8493, 0.6164], ["O", 0.4792, 0.1556, 0.8968], ["O", 0.6292, 0.0671, 0.8032], ["Si", 0.1263, 0.5407, 0.672], ["Al", 0.8803, 0.3927, 0.5332], ["Al", 0.3715, 0.836, 0.7699], ["O", 0.4027, 0.0419, 0.691], ["O", 0.5117, 0.446, 0.5059], ["O", 0.8374, 0.3182, 0.9862], ["Al", 0.2907, 0.8378, 0.8624], ["O", 0.8292, 0.6638, 0.6972], ["Al", 0.3359, 0.702, 0.9368], ["N", 0.6629, 0.5757, 0.8204], ["Al", 0.4243, 0.2741, 0.8674], ["O", 0.601, 0.6618, 0.7293], ["Al", 0.3237, 0.417, 0.9284], ["O", 0.8628, 0.5429, 0.531], ["Si", 0.6677, 0.8804, 0.5336], ["Al", 0.7589, 0.2695, 0.9428], ["O", 0.7458, 0.9863, 0.5426], ["O", 0.5347, 0.3254, 0.5674], ["Al", 0.1969, 0.3444, 0.7331], ["O", 0.4647, 0.7397, 0.7893], ["Si", 0.5951, 0.0878, 0.913], ["O", 0.5872, 0.3924, 0.7085], ["O", 0.2169, 0.8196, 0.7449], ["O", 0.6511, 0.089, 0.6812], ["O", 0.6176, 0.8083, 0.5718], ["Si", 0.34, 0.4985, 0.6119], ["N", 0.0066, 0.8611, 0.6393], ["O", 0.8872, 0.8501, 0.9011], ["O", 0.992, 0.0671, 0.8757], ["N", 0.2151, 0.1818, 0.7407], ["O", 0.6824, 0.9208, 0.6313], ["N", 0.152, 0.8826, 0.8765], ["Al", 0.4652, 0.367, 0.7388], ["O", 0.6285, 0.3163, 0.7872], ["Al", 0.3466, 0.1043, 0.7365], ["Al", 0.8936, 0.8195, 0.8097], ["N", 0.5407, 0.3757, 0.8668], ["N", 0.1861, 0.0948, 0.8214], ["N", 0.6387, 0.5513, 0.5639], ["O", 0.1395, 0.1898, 0.5839], ["O", 0.8124, 0.9334, 0.8229], ["Si", 0.1661, 0.1258, 0.6251], ["O", 0.8557, 0.0387, 0.9461], ["O", 0.9178, 0.1245, 0.5274], ["Si", 0.7392, 0.0478, 0.8312], ["O", 0.2596, 0.3325, 0.9682], ["Al", 0.0091, 0.2251, 0.5054], ["Si", 0.2111, 0.8368, 0.5358], ["Si", 0.9945, 0.861, 0.497], ["N", 0.8447, 0.0158, 0.6793], ["O", 0.6738, 0.3637, 0.63], ["O", 0.6872, 0.4028, 0.9388], ["O", 0.3864, 0.3704, 0.4498], ["O", 0.1834, 0.6332, 0.7016], ["Al", 0.8774, 0.6916, 0.5305], ["Al", 0.9709, 0.7233, 0.6229], ["Si", 0.7943, 0.5778, 0.7924], ["N", 0.6419, 0.1598, 0.9559], ["O", 0.9274, 0.9176, 0.4609], ["O", 0.1285, 0.8933, 0.5015], ["Al", 0.5872, 0.4318, 0.8188], ["N", 0.1121, 0.5304, 0.8597], ["O", 0.094, 0.6676, 0.7912], ["O", 0.8085, 0.6333, 0.8965], ["Si", 0.7107, 0.9574, 0.677], ["N", 0.4739, 0.2017, 0.7409], ["N", 0.5543, 0.7319, 0.6463], ["Al", 0.1531, 0.8794, 0.623], ["Al", 0.6687, 0.647, 0.8745], ["O", 0.0404, 0.296, 0.8667], ["O", 0.9042, 0.3242, 0.4839], ["N", 0.2765, 0.3201, 0.8862], ["O", 0.3694, 0.9707, 0.8606], ["N", 0.4666, 0.3959, 0.9459], ["Al", 0.5706, 0.8316, 0.9266], ["O", 0.852, 0.4282, 0.6722], ["O", 0.3714, 0.9907, 0.773], ["O", 0.5107, 0.9742, 0.927], ["Si", 0.795, 0.1559, 0.6859], ["Al", 0.1184, 0.8352, 0.9246], ["Al", 0.3519, 0.9516, 0.6535], ["Si", 0.178, 0.2003, 0.7882], ["Si", 0.3666, 0.9961, 0.58], ["O", 0.4047, 0.1207, 0.5684], ["O", 0.2538, 0.8385, 0.6605], ["Si", 0.3751, 0.4047, 0.4965], ["O", 0.739, 0.7604, 0.5144], ["N", 0.0285, 0.6954, 0.9297], ["O", 0.3385, 0.5838, 0.5727], ["O", 0.2241, 0.5359, 0.6361], ["Al", 0.402, 0.2657, 0.5671], ["O", 0.9394, 0.8965, 0.5402], ["O", 0.1171, 0.4228, 0.6973], ["O", 0.2651, 0.8139, 0.8113], ["O", 0.0332, 0.4364, 0.9332], ["Al", 0.6048, 0.6483, 0.5196], ["N", 0.3372, 0.9059, 0.5403], ["Al", 0.5453, 0.6236, 0.7797], ["Si", 0.9922, 0.3164, 0.9145], ["N", 0.6602, 0.8562, 0.7085], ["N", 0.8621, 0.268, 0.9041], ["Al", 0.9951, 0.0629, 0.9303], ["O", 0.2396, 0.7166, 0.5123], ["N", 0.5623, 0.9148, 0.5032], ["Al", 0.1086, 0.5568, 0.9145], ["N", 0.2476, 0.0064, 0.6132], ["N", 0.4555, 0.9308, 0.614], ["Si", 0.8772, 0.017, 0.5527], ["Al", 0.5894, 0.594, 0.6207], ["Al", 0.3256, 0.307, 0.6569], ["Si", 0.3425, 0.6307, 0.5273], ["N", 0.0582, 0.2079, 0.9441], ["N", 0.2546, 0.56, 0.9407], ["O", 0.8788, 0.6899, 0.5831], ["O", 0.8365, 0.2199, 0.6438], ["O", 0.6187, 0.1603, 0.471], ["Al", 0.7805, 0.9411, 0.9133], ["O", 0.312, 0.5272, 0.4973], ["O", 0.2382, 0.8045, 0.9572], ["O", 0.4853, 0.4791, 0.778], ["Al", 0.7961, 0.5505, 0.5821], ["N", 0.8156, 0.7176, 0.7793], ["O", 0.362, 0.7382, 0.8883], ["O", 0.3839, 0.8725, 0.462], ["Al", 0.9167, 0.1955, 0.8603], ["O", 0.3354, 0.3734, 0.7086], ["O", 0.5803, 0.5714, 0.9067], ["N", 0.2795, 0.0865, 0.9407], ["O", 0.8549, 0.4056, 0.5906], ["N", 0.3053, 0.3049, 0.5227], ["Al", 0.7457, 0.7357, 0.7313], ["O", 0.9626, 0.7169, 0.849], ["O", 0.4241, 0.1875, 0.8217], ["O", 0.0633, 0.9474, 0.9549], ["Al", 0.2646, 0.7499, 0.7014], ["Al", 0.516, 0.1485, 0.6908], ["O", 0.044, 0.3444, 0.5385], ["O", 0.9784, 0.7244, 0.4954], ["Al", 0.3846, 0.0367, 0.9078], ["Si", 0.9125, 0.7186, 0.8967], ["N", 0.4702, 0.4991, 0.6349], ["O", 0.0417, 0.882, 0.8003], ["N", 0.1096, 0.158, 0.4728], ["Al", 0.1822, 0.3159, 0.562], ["N", 0.6965, 0.0417, 0.8819], ["N", 0.7839, 0.2357, 0.7246], ["Si", 0.5686, 0.4374, 0.913], ["Si", 0.807, 0.3505, 0.6343], ["O", 0.9139, 0.5322, 0.8132], ["Al", 0.5522, 0.3816, 0.6564], ["Al", 0.091, 0.9889, 0.8453], ["O", 0.1524, 0.8035, 0.5776], ["Si", 0.0268, 0.6, 0.8281], ["O", 0.4698, 0.254, 0.6562]]}, "definitions": "The barrier for holes is the channel's valence edge less the insulator's, and that for electrons is the insulator's conduction edge less the channel's. By our own rule, the glass's valence edge passes over one filled level for every 20 anions, which in oxides usually puts it 0.2 to 0.7 eV under the highest, and with nitrogen can put it further. Its conduction edge passes over up to as many empty levels that are spread over fewer than ten atoms.", "run_times": ["r²SCAN and HSE06 on the channel's crystal in our DFT code (8 atoms): 28 s on 16 vCPUs (AMD EPYC).", "melt, quench and vibrations of the glass with PET-MAD, 6 runs (124 atoms): 3,126 to 3,215 s each on 4 vCPUs (AMD EPYC).", "r²SCAN relaxation of the glass in our DFT code, 6 runs (124 atoms): 217 to 723 s each on 16 vCPUs (AMD EPYC).", "levels of the glass in our DFT code, once with HSE06 and twice with dielectric-dependent PBE0, 6 runs (124 atoms): 172 to 326 s each on 16 vCPUs (AMD EPYC, Intel Xeon).", "melt and quench of the insulator on the channel with PET-MAD, 10 runs (272 atoms): 812 to 1,761 s each on 16 vCPUs (AMD EPYC, Intel Xeon).", "r²SCAN relaxation of the stack in our DFT code, 10 runs (272 atoms): 129 to 688 s each on 16 vCPUs (AMD EPYC, Intel Xeon)."]}